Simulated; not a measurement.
{"formula": "NaTi2I6", "space_group": "C2", "property": "refractive index and optical absorption", "method": {"name": "r²SCAN+U+rVV10 by independent particles, moved to HSE06's gap, without excitons, local fields, phonons or spin–orbit coupling", "program": "dft", "known_error": "We have no test on magnets, and in our tests on 54 other crystals with direct gaps over 1.2 eV, it missed the refractive index measured below the gap by 3% on average."}, "notes": ["In a magnet one shift for all transitions is crude, and those within an ion's own shell, which colour many such crystals, are missing. If p, d or f levels of I form a band edge, spin–orbit coupling mixes them, which can brighten a weak or forbidden transition, though not one that parity forbids.", "HSE06 can hold up moments and open a false gap in a compound that is really a metal, as many with one d electron or a mixed valence are.", "The onsets share the error of HSE06's gap. In our tests on 44 magnetic insulators of 3d metals, HSE06 missed the measured gap, mostly an edge of absorption, by 0.7 eV on average, and was usually too wide.", "The remaining notes are on the crystal's structure and ground state.", "The crystal's structure is within 0.1 Å of space group P312.", "In our tests on five chlorides and bromides, the gap in r²SCAN with a U was up to 1.5 eV too narrow.", "r²SCAN+U+rVV10 can choose the wrong magnetic order, or give one to a crystal that really has none.", "With a U, an order of the d orbitals can distort a crystal far more than it really does."], "caution": "Some of these results are doubtful; see the notes after them.", "structure": {"cell": {"a": 7.307, "b": 12.577, "c": 6.946, "beta": 90.35}, "sites": [["Na", "2a", 0, 0, 0], ["Ti", "2b", 0, 0.3359, 0.5], ["Ti", "2b", 0, 0.6639, 0.5], ["I", "4c", 0.1429, 0.4959, 0.7432], ["I", "4c", 0.1713, 0.1789, 0.7345], ["I", "4c", 0.1809, 0.8271, 0.7328]], "relaxed_in": "r²SCAN+U+rVV10 (U = 1.4 eV on Ti)", "starting_structure": "a calculated one from the Alexandria database"}, "values": {"refractive_index_at_long_wavelengths": 2.29, "electronic_permittivity": 5.23, "refractive_index_at_589_nm": 2.28, "refractive_index_at_589_nm_by_polarisation": {"at 31° from c": 2.25, "along b": 2.26, "at 31° from a": 2.34}, "birefringence_at_long_wavelengths": 0.267, "birefringence_at_589_nm": 0.093, "abbe_number": null, "onset_of_direct_absorption_at_1_per_μm_eV": 1.09, "onset_above_band_gap_eV": 0.1, "onset_of_direct_absorption_at_10_per_μm_eV": 1.14, "direct_absorption_at_589_nm_per_μm": 2.8, "efficiency_of_an_ideal_solar_cell_0.5_μm_thick_by_direct_absorption_percent": 22.4}, "ground_state": {"method": "r²SCAN+U+rVV10", "program": "dft", "energy_above_hull_meV_per_atom": 33, "magnetic_order": "ferromagnetic", "kind_of_order_is_decided_in_this_method": false}, "notes_on_the_results": {"notes": ["Every transition is moved up by 0.44 eV, which makes the least direct gap 1.05 eV, as in HSE06. The band gap in HSE06 is 0.99 eV, and without phonons nothing is absorbed between the two.", "The transition across r²SCAN+U+rVV10's least direct gap, at Γ, is weak: its Kane energy 2|p|²/m is 0.01 eV, as a mean over polarisations. The first transition at that point whose mean Kane energy is 1 eV or more lies 2.89 eV higher. But absorption is strong just above that gap, so the transition across the least direct gap doesn't describe the edge.", "The polarisations' onsets lie close together: their spread, from where one reaches 1 per μm to where all do, is 0.02 eV.", "Up to 8 eV, the mean ε₂, smoothed by 0.1 eV, has peaks of 3.1 at 1.2 eV, 2.3 at 3.5 eV and 4.0 at 5.7 eV.", "Light of 589 nm lies above the direct gap, so the index there is the real part of a complex one, which we haven't tested and which can change fast with the wavelength. The mean index rises by 0.1111 from 656 to 486 nm, for an Abbe number of 11.6, which doesn't count, since the crystal absorbs at or near those wavelengths.", "Sunlight (AM1.5G) offers 48.7 mA/cm² above the band gap of 0.99 eV, of which a film 500 nm thick on a mirror, with no reflection at its front, absorbs 35.1 by direct transitions. With only the radiative loss of a perfect absorber with that gap, a film's efficiency would be 22.4%.", "The remaining notes are on the crystal's structure and ground state.", "The crystal's relaxation began in space group P-31m with 9 atoms in the primitive cell, and didn't keep that symmetry.", "The magnetic order is undecided, since the lowest states are too close to rank with confidence."]}, "run_times": {"this_property": ["HSE06 single point with band energies, 2 runs (9 atoms, 3×3×3 k-mesh, bands at 6 k-points, spin-polarised): 2.0 to 2.3 min each on 16 vCPUs (Intel Xeon).", "PBEsol+U single point, 2 runs (9 atoms, 8 k-points, spin-polarised): 17 s each on 4 vCPUs (Intel Xeon).", "PBEsol+U search for the lowest filling of the orbitals (9 atoms, 8 k-points, spin-polarised, light settings): 3.8 min on 4 vCPUs (Intel Xeon).", "r²SCAN+U+rVV10 single point with independent-particle optics (9 atoms, 120 k-points, 60-point k-mesh for the optics, 134 bands, k·p interpolation between the k-points, spin-polarised): 87 s on 16 vCPUs (Intel Xeon).", "r²SCAN+U+rVV10 single point with independent-particle optics (9 atoms, 120 k-points, 1 k-point for the optics, 26 empty bands, spin-polarised): 3.7 min on 16 vCPUs (Intel Xeon).", "Together these used 2.8 vCPU-hours."]}}